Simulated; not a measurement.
{"formula": "OsTe2", "space_group": "Pnnm", "property": "point defect", "of": {"defect": "Te vacancy"}, "method": {"name": "DD-RSH-CAM supercell at one k-point, with the atoms held where r²SCAN left them after a search in PBEsol, and corrected for its size", "program": "VASP 6.6.1, with our DFT code for the band gap and the permittivities, our DFT code for the step to the valence-band top, and pydefect 0.10.1 for the correction", "known_error": "Seven anion vacancies' levels were 0.2 eV from measured ones on average. Any check of this hybrid's levels against measurement, here or in the notes, used r²SCAN's step from the supercell's highest filled level to the valence-band top. None was repeated with the hybrid's own step, which is used here. That step is calculated in our DFT code, and is taken to be the same in VASP."}, "notes": ["Charges from +2 to −4 were calculated, in a supercell of 48 atoms whose images lie 10.6 Å apart. There, at one mean-value k-point, away from Γ, VASP relaxed 23 defect structures with PBEsol, and then, with r²SCAN, the best at each charge that the defect held. A relaxation stops, often at its first step in the second functional, once it is predicted to gain under 4 meV more in the first or 8 meV in the second, and that gain is counted. One that runs out of steps may have up to 50 meV left. The size correction (after Kumagai and Oba) uses a static permittivity of 18 to 27 by axis.", "Each charge's spin was chosen at a k-point that splits degenerate levels, and in PBEsol unless another came close there, so a higher one may be the true one."], "caution": "Some of these results are doubtful; see the notes after them.", "structure": {"cell": {"a": 5.32, "b": 6.436, "c": 4.072}, "sites": [["Os", "2a", 0, 0, 0], ["Te", "4g", 0.2224, 0.367, 0]], "relaxed_in": "r²SCAN", "starting_structure": "a calculated one from the Materials Cloud three-dimensional crystals database, as copied in the data set Massive Atomic Diversity"}, "values": {"host_band_gap_eV": 0.99, "stable_charges": [0, -1, -2], "transition_levels": [{"charges": "0/-1", "above_valence_band_eV": null, "below_conduction_band_eV": null}, {"charges": "-1/-2", "above_valence_band_eV": null, "below_conduction_band_eV": null}]}, "ground_state": {"method": "r²SCAN", "program": "our DFT code", "energy_above_hull_meV_per_atom": 0, "magnetic_order": "none"}, "notes_on_the_results": {"notes": ["VASP then ran DD-RSH-CAM on five of the defect's structures and on the perfect cell, with the atoms held. Those are the states that were stable in r²SCAN or might become so, and the hybrid hasn't tested any other charge. The valence-band top is the perfect cell's highest level, moved by DD-RSH-CAM's own step from its k-point to the true top, and the gap of 1.0 eV is DD-RSH-CAM's by our DFT code. These values leave out spin–orbit coupling, which narrows the ground state's gap by 0.03 eV. The step from the perfect cell's highest filled level to the valence-band top is 0.42 eV, by two DD-RSH-CAM runs in our DFT code on r²SCAN's structures: the perfect supercell at its one k-point, and the crystal's own cell on a k-mesh. Having only one k-point shifts that level, usually downwards through the exact exchange, and counting the step from it cancels that error. DD-RSH-CAM's share of exact exchange falls from 100% at short range to 6% at long range, which is the inverse of the crystal's electronic permittivity, and is half way between at 0.4 Å. Where a band edge is made of d levels whose shell isn't full, DD-RSH-CAM's gap can be far too wide: by 1 to 3 eV in the monoxides from MnO to NiO (Liu et al., 2020, J. Phys.: Condens. Matter 32, 015502). In our tests it is 0.7 eV too wide in TiO₂, whose shell is empty, and in LiCoO₂, whose cobalt has no moment, it is 6.5 eV where HSE06 gives 4.2.", "A carrier that is widely spread in r²SCAN isn't shown to be localised in the hybrid. In so small a cell its exchange with itself and the size correction then make its level too deep, so that isn't settled. In our tests such acceptors came out 0.15 to 0.35 eV deeper than measured.", "As the Fermi level rises through the gap, the defect's charge goes from 0 to −1, then −2. (0/−1) isn't settled, and came out 0.17 eV above the valence-band top and 0.82 eV below the conduction-band bottom. (−1/−2) isn't settled, and came out 0.71 eV above the valence-band top and 0.29 eV below the conduction-band bottom. No positive state was found to be stable in the gap.", "Counting from the valence-band top, the study from r²SCAN's energies, in HSE06's gap of 1.1 eV, has (0/−1) at 0.03 eV; (−1/−2) at 0.96 eV. That puts (0/−1) 1.10 eV and (−1/−2) 0.16 eV below HSE06's conduction-band bottom.", "At a charge of 0, with two unpaired electrons and 85% of the atoms' spin on one Te and six Os, its 3 nearest Os (at first 2.65 Å away) move about 0.1 Å outwards, and its nearest Te (at first 2.92 Å away) moves by under 0.05 Å on average. At a charge of −1, with one unpaired electron and 56% of the atoms' spin on three Os, its 3 nearest Os (at first 2.65 Å away) move about 0.05 Å outwards, and its nearest Te (at first 2.92 Å away) moves about 0.25 Å inwards. At a charge of −2, its 3 nearest Os (at first 2.65 Å away) move about 0.05 Å outwards, and its nearest Te (at first 2.92 Å away) moves about 0.2 Å inwards.", "This method has missed carriers that trap themselves on low-spin Co in its oxides, so it may miss one on Os here, and a level near a band edge may in truth be deeper. That near the conduction-band bottom, and at so high a charge, (−1/−2) may not lie in the gap at all, given the error of the correction for the cell's size.", "In r²SCAN another spin lay about as low at a charge of −2. The hybrid wasn't run with that spin, so such a charge may be more stable than it seems here.", "The remaining notes are on the crystal's structure and ground state.", "Without spin–orbit coupling, a narrow gap in r²SCAN of a compound of Sb, Te, Hg or Tl can be too wide as well as too narrow."]}, "run_times": {"this_property": ["Our DFT code, r²SCAN DFPT permittivity and Born charges with their ground state (6 atoms, 160 k-points, further k-points of its own for the field's response): 24 s on 16 vCPUs (AMD EPYC).", "Our DFT code, RPA@r²SCAN dielectric matrix at one q-point with its ground state (6 atoms, 4 k-points, 1,252 empty bands, 150 eV screening cutoff): 16 s on 16 vCPUs (Intel Xeon).", "Our DFT code, DD-RSH-CAM single point, 2 runs (6 atoms, 128 k-points): 35 to 57 s each on 16 vCPUs.", "Our DFT code, DD-RSH-CAM's screened stand-in single point with band energies (6 atoms, 128 k-points, bands at 6 k-points): 63 s on 16 vCPUs (AMD EPYC).", "Our DFT code, r²SCAN single point (6 atoms, 72 k-points): 5 s on 4 vCPUs (AMD EPYC).", "Our DFT code, HSE06 single point with band energies (6 atoms, 128 k-points, bands at 6 k-points): 76 s on 16 vCPUs (Intel Xeon).", "Our DFT code, HSE06 single point (6 atoms, 128 k-points): 75 s on 16 vCPUs (Intel Xeon).", "Our DFT code, r²SCAN single point with band energies (6 atoms, 180 k-points, bands at 4 k-points): 7 s on 4 vCPUs (AMD EPYC).", "Our DFT code, r²SCAN DFPT Γ-point phonons, permittivity and Born charges with their ground state (6 atoms, 160 k-points, further k-points of its own for the field's response): 35 s on 16 vCPUs (AMD EPYC).", "pydefect, finite-size charge corrections, 32 runs: 2 to 4 s each on 4 vCPUs, summing to 86 s.", "Our DFT code, DD-RSH-CAM single point of the perfect supercell for the step to the valence-band top (48 atoms, 1 k-point): 19 s on 16 vCPUs (Intel Xeon).", "Our DFT code, DD-RSH-CAM single point with band edges for the step to the valence-band top (6 atoms, 120 k-points): 14 s on 16 vCPUs (Intel Xeon).", "Its runs, timed or not, include those on the perfect crystal, and the semilocal search for the defect's structures."]}}